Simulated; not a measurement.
{"reaction": "LaCp3(NHMe2) → LaCp3 + HNMe2", "what": "Loss of NHMe2 from tris(cyclopentadienyl)(dimethylamine)lanthanum as a neutral molecule, in the gas", "ligands": {"Cp": "cyclopentadienyl", "NHMe2": "dimethylamine"}, "about": "Each species is calculated as one uncharged molecule in vacuum, in its lowest form found, whatever its form in a real solid, liquid or vapour. Molecules are chosen to fill series, and some have never been made.", "series": ["Loss of L from LaCp3L as a neutral molecule, in the gas"], "method": {"program": "The DFT code, in Gaussian basis sets, with all electrons and scalar relativity (X2C).", "structures": "Shapes, conformers and spins were searched with the learned potential OrbMol-v2. The lowest few of each spin were then relaxed in PBE0-D3(BJ), which also gave the harmonic vibrations. That used x2c-TZVPPall on C and H, and the energies' basis on other atoms.", "energies": "Single points on those structures, each with a search for lower electronic states, in x2c-TZVPPall (quadruple zeta from K on) with added diffuse functions, and with no counterpoise correction. Open shells are unrestricted, and so is a singlet where that lowers it. Each species has the spin that is lowest in ωB97M-V, which is the main method. ωB97M(2) is a double hybrid.", "CCSD(T)": "On restricted Hartree–Fock orbitals, in x2c-TZVPPall, plus MP2's change on going to x2c-QZVPPall with added diffuse functions. Hf to Hg instead have cc-pwCVTZ-PP and cc-pwCVQZ-PP, with core potentials. The valence is correlated, with any shells just under it, and the rest is frozen. It isn't extrapolated to a complete basis.", "thermal_terms": "An ideal gas at 1 bar, of rigid rotors with PBE0-D3(BJ)'s unscaled harmonic vibrations. The entropy of modes under about 100 cm⁻¹ is damped by Grimme's formula. Only one conformer counts, so entropies and free energies of floppy molecules are rough. All the methods share these terms, and the spin–orbit shift.", "charges_and_bond_orders": "Intrinsic charges and spin populations come from the DFT code's own form of intrinsic atomic orbitals, and bond orders are Wiberg–Mayer indices in similar orbitals.", "spin_orbit_coupling": "Its shift is that of self-consistent two-component PBE0, in a triple-zeta basis with spin–orbit core potentials on heavy atoms. A light degenerate radical has its first-order lowering instead, and a free F, Cl or Br atom has its hydride's shift plus that lowering (an atom's from the DFT code's built-in PBE atom)."}, "check_against_measurements": "This reaction counts as unchecked, as the check had too few cases like it. On 25 measured binding enthalpies of neutral ligands (mostly CO on transition metals, and amines and ethers on group 13), ωB97M-V is off by a mean of 13 kJ/mol (12%), and misses the marks that were set beforehand.", "check_of_the_search": "Of 139 random reactions that were searched again, with 2.5 times the effort and other random starts, 0 of 263 species and 2 of 32 saddles came out over 4 kJ/mol lower. The largest fall in a barrier was 41 kJ/mol (13%). The reaction enthalpies moved by a mean of 0.1 kJ/mol (0.04%). That leaves out 1 whose repeat hadn't ended.", "products_less_reactants": {"enthalpy_at_298_K_kJ_per_mol": {"ωB97M-V": 86.7, "PBE0-D3(BJ)": 78.9, "r²SCAN-D4": 79.7, "ωB97M(2)": 86.7, "CCSD(T)": 88.3}, "agreement": "The 5 values agree on its sign. They span 9 kJ/mol, or 11% of ωB97M-V's.", "its_parts_kJ_per_mol": {"ωB97M-V electronic energy": 94.5, "spin–orbit shift": 0.0, "PBE0-D3(BJ) zero-point energy": -7.6, "heating to 298 K": -0.2}, "PBE0-D3(BJ)_entropy_at_298_K_J_per_mol_K": 165, "ωB97M-V_Gibbs_energy_at_1_bar_kJ_per_mol": {"298 K": 38, "500 K": 4, "700 K": -29}, "D3(BJ)_dispersion's_part_of_PBE0's_value_kJ_per_mol": 28.8}, "the_broken_bond_in_PBE0-D3(BJ)": {"ligand": "NHMe2", "distances_Å": {"La–N": 2.749}, "bond_order": 0.3, "relaxed_force_constant_N_per_m": 50, "ligand's_intrinsic_charge_e": 0.17, "ligand's_Bader_charge_e": 0.04, "electronic_energy_to_part_the_unrelaxed_fragments_kJ_per_mol": 97, "their_relaxation_afterwards_kJ_per_mol": {"the rest": -8, "the ligand": -2}}, "ceilings_on_the_rate": {"method": "A rough ceiling, as no path was searched: the equilibrium constant, times the rate at which the two products would rejoin if every collision of hard spheres 5 Å across did so, and at most kT/h. A barrier to rejoining, a change of spin or the need to line up makes the real rate lower, perhaps by powers of ten. It's the forward rate alone, in the high-pressure limit, so a small molecule at a reactor's pressure can be far slower, and a surface far faster. The rates aren't checked against measurements, and an error of 10 kJ/mol changes one 8-fold at 300 °C. The methods share their entropies, whose error can be tenfold too, and isn't in the spread.", "200 °C": {"log10_of_the_rate_per_s": {"ωB97M-V": 8.9, "PBE0-D3(BJ)": 9.7, "r²SCAN-D4": 9.7, "ωB97M(2)": 8.9, "CCSD(T)": 8.7}, "spread_across_methods_in_powers_of_ten": 1.0, "in_ωB97M-V": {"set_by": "the products' parting", "ΔH_kJ_per_mol": 84, "log10_of_the_prefactor_of_exp(−ΔH/RT)_per_s": 18.2}}, "300 °C": {"log10_of_the_rate_per_s": {"ωB97M-V": 10.5, "PBE0-D3(BJ)": 11.2, "r²SCAN-D4": 11.2, "ωB97M(2)": 10.5, "CCSD(T)": 10.4}, "spread_across_methods_in_powers_of_ten": 0.9, "in_ωB97M-V": {"set_by": "the products' parting", "ΔH_kJ_per_mol": 83, "log10_of_the_prefactor_of_exp(−ΔH/RT)_per_s": 18.0}}, "400 °C": {"log10_of_the_rate_per_s": {"ωB97M-V": 11.6, "PBE0-D3(BJ)": 12.2, "r²SCAN-D4": 12.2, "ωB97M(2)": 11.6, "CCSD(T)": 11.5}, "spread_across_methods_in_powers_of_ten": 0.7, "in_ωB97M-V": {"set_by": "the products' parting", "ΔH_kJ_per_mol": 81, "log10_of_the_prefactor_of_exp(−ΔH/RT)_per_s": 17.9}}}, "species": [{"species": "LaCp3(NHMe2)", "name": "tris(cyclopentadienyl)(dimethylamine)lanthanum", "formula": "C17H22LaN", "spin": "singlet", "starts_relaxed": {"by the learned potential": 48, "by DFT, until clearly higher": 1}, "in_PBE0-D3(BJ)": {"bonds_to_the_centre": [{"ligand": "Cp", "count": 1, "binds": "by 5 of its 5 possible donor atoms", "distances_Å": {"La–C": [2.813, 2.826, 2.848, 2.849, 2.862]}, "sum_of_those_bonds'_orders": 1.01, "ligand's_intrinsic_charge_e": -0.41}, {"ligand": "Cp", "count": 1, "binds": "by 5 of its 5 possible donor atoms", "distances_Å": {"La–C": [2.818, 2.821, 2.859, 2.863, 2.884]}, "sum_of_those_bonds'_orders": 0.99, "ligand's_intrinsic_charge_e": -0.42}, {"ligand": "Cp", "count": 1, "binds": "by 5 of its 5 possible donor atoms", "distances_Å": {"La–C": [2.83, 2.835, 2.841, 2.854, 2.86]}, "sum_of_those_bonds'_orders": 1.0, "ligand's_intrinsic_charge_e": -0.42}, {"ligand": "NHMe2", "count": 1, "distances_Å": {"La–N": 2.749}, "bond_order": 0.3, "relaxed_force_constant_N_per_m": 50, "ligand's_intrinsic_charge_e": 0.17}], "angles_degrees": {"Cp–La–Cp": [117, 118, 119], "Cp–La–N": [96, 99, 100]}, "centre's_charge_e": {"intrinsic": 1.08, "Bader": 1.89}, "dipole_moment_D": 4.09, "highest_filled_level_eV": -5.66, "orbital_gap_eV": 5.16, "zero_point_energy_kJ_per_mol": 908.1, "entropy_at_298_K_J_per_mol_K": 607, "strongest_harmonic_infrared_bands_[cm⁻¹,km/mol]": [[772, 182], [775, 305], [786, 221], [914, 104], [3017, 138]], "atoms_Å": "La 0.000 0.000 0.000; C 1.904 2.076 -0.430; C 2.585 1.098 0.313; C 2.766 -0.031 -0.513; C 2.212 0.261 -1.775; C 1.675 1.557 -1.722; H 1.629 3.061 -0.079; H 2.919 1.196 1.335; H 3.270 -0.946 -0.237; H 2.202 -0.395 -2.633; H 1.209 2.079 -2.546; C -1.615 1.398 1.938; C -1.875 0.033 2.164; C -0.702 -0.551 2.677; C 0.282 0.455 2.766; C -0.283 1.661 2.310; H -2.336 2.128 1.598; H -2.814 -0.471 1.993; H -0.580 -1.585 2.963; H 1.286 0.327 3.143; H 0.215 2.618 2.269; C -1.817 -1.813 -1.248; C -0.665 -1.829 -2.069; C 0.363 -2.463 -1.354; C -0.142 -2.825 -0.089; C -1.495 -2.438 -0.034; H -2.793 -1.434 -1.521; H -0.591 -1.448 -3.077; H 1.366 -2.645 -1.710; H 0.402 -3.345 0.687; H -2.164 -2.593 0.798; C -1.441 3.092 -1.127; N -1.718 1.674 -1.342; C -1.951 1.402 -2.758; H -1.277 3.286 -0.069; H -2.257 3.730 -1.487; H -0.533 3.363 -1.664; H -2.561 1.438 -0.829; H -2.279 0.374 -2.892; H -1.018 1.535 -3.307; H -2.701 2.077 -3.188"}}, {"species": "LaCp3", "name": "tris(cyclopentadienyl)lanthanum", "formula": "C15H15La", "spin": "singlet", "starts_relaxed": {"by the learned potential": 32, "by DFT, until clearly higher": 1}, "in_PBE0-D3(BJ)": {"bonds_to_the_centre": [{"ligand": "Cp", "count": 3, "binds": "by 5 of its 5 possible donor atoms", "distances_Å": {"La–C": [2.808, 2.81, 2.814, 2.815, 2.832]}, "sum_of_those_bonds'_orders": 1.06, "ligand's_intrinsic_charge_e": -0.38}], "angles_degrees": {"Cp–La–Cp": [120]}, "centre's_charge_e": {"intrinsic": 1.15, "Bader": 1.88}, "dipole_moment_D": 0.01, "highest_filled_level_eV": -5.94, "orbital_gap_eV": 4.54, "zero_point_energy_kJ_per_mol": 657.5, "entropy_at_298_K_J_per_mol_K": 501, "strongest_harmonic_infrared_bands_[cm⁻¹,km/mol]": [[230, 32], [263, 60], [783, 587], [793, 90], [1039, 93]], "atoms_Å": "La 0.000 0.000 0.000; C -1.678 0.941 -2.046; C -0.981 -0.130 -2.630; C 0.368 0.259 -2.779; C 0.499 1.575 -2.300; C -0.761 1.994 -1.834; H -2.733 0.961 -1.811; H -1.404 -1.080 -2.923; H 1.156 -0.336 -3.221; H 1.406 2.159 -2.287; H -0.994 2.967 -1.423; C 2.585 -0.332 1.067; C 2.692 0.777 0.198; C 1.975 1.843 0.767; C 1.424 1.395 1.987; C 1.813 0.057 2.177; H 3.047 -1.299 0.923; H 3.238 0.803 -0.733; H 1.873 2.835 0.350; H 0.839 1.990 2.676; H 1.560 -0.564 3.022; C -1.232 -2.513 0.309; C -2.313 -1.632 0.126; C -2.390 -0.798 1.256; C -1.367 -1.179 2.152; C -0.651 -2.237 1.567; H -0.924 -3.291 -0.376; H -2.965 -1.597 -0.734; H -3.130 -0.027 1.427; H -1.177 -0.741 3.121; H 0.187 -2.757 2.007"}}, {"species": "HNMe2", "name": "dimethylamine", "formula": "C2H7N", "smiles": "CNC", "spin": "singlet"}], "run_times": ["search over shapes, conformers and spins, with the learned potential OrbMol-v2, 3 runs (10 to 41 atoms): 16 to 795 s each on 4 vCPUs (AMD EPYC).", "PBE0-D3(BJ) relaxations and vibrations, in the DFT code, 2 runs (31 to 41 atoms): 278 to 1,024 s each on 16 vCPUs (AMD EPYC).", "single points in four functionals, with PBE0's charges and bond orders, in the DFT code, 2 runs (31 to 41 atoms): 197 to 548 s each on 16 vCPUs (AMD EPYC).", "PBE0-D3(BJ) relaxations and vibrations, in the DFT code (10 atoms): 17 s on 4 vCPUs (AMD EPYC).", "single points in four functionals, with PBE0's charges and bond orders, in the DFT code (10 atoms): 28 s on 4 vCPUs (AMD EPYC).", "PBE0 single points without and with spin–orbit coupling, in the DFT code, 2 runs (31 to 41 atoms): 15 to 52 s each on 16 vCPUs (AMD EPYC).", "CCSD(T) in a triple-zeta basis, and MP2 in a quadruple-zeta one, in the DFT code, 2 runs (31 to 41 atoms): 145 to 307 s each on one H200.", "PBE0 single points without and with spin–orbit coupling, in the DFT code (10 atoms): 4 s on 4 vCPUs (AMD EPYC).", "CCSD(T) in a triple-zeta basis, and MP2 in a quadruple-zeta one, in the DFT code (10 atoms): 11 s on 8 vCPUs (AMD EPYC).", "PBE0-D3(BJ) single points of the two unrelaxed fragments, in the DFT code (31 atoms): 52 s on 16 vCPUs (AMD EPYC)."]}